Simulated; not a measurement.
{"formula": "Sr2NF", "space_group": "Fd-3m", "property": "point defect", "of": {"defect": "Ni on Sr's site"}, "method": {"name": "r²SCAN supercell at one k-point, searched from several starting structures in PBEsol, corrected for its size, and set against HSE06's band edges", "program": "VASP 6.6.1, with our DFT code for the band edges and the permittivity, and pydefect 0.10.1 for the correction", "known_error": "Twenty-nine levels of Ti to Cu, nearly all in tetrahedral semiconductors, were 0.2 eV from measured ones on average, but both in gaps of over 3.5 eV were 0.8 too high; formation energies were 0.5 eV off for Schottky and Frenkel pairs, nearly all in halides, and a like calculation of neutral oxygen vacancies was 0.8 eV off."}, "notes": ["An electron that might trap itself beside it wasn't sought. Places off the site weren't searched at a charge of 0, and so small an ion may lie lower at one. Only the nearest neighbours are listed, so longer bonds may be left out.", "The remaining notes are on the crystal's structure and ground state.", "The gap in r²SCAN is typically 20 to 30% too narrow, by our tests."], "caution": "Some of these results are doubtful; see the notes after them.", "values": {"stable_charges": null, "transition_levels": null, "formation_energy_with_fermi_level_at_valence_band_top_eV": null, "formation_energy_with_fermi_level_in_mid_gap_eV": null}, "structure": {"origin_choice": 2, "cell": {"a": 10.644}, "sites": [["Sr", "32e", 0.2411, 0.2411, 0.2411], ["N", "16c", 0, 0, 0], ["F", "16d", 0.5, 0.5, 0.5]], "relaxed_in": "r²SCAN", "starting_structure": "a calculated one from the Open Quantum Materials Database"}, "ground_state": {"method": "r²SCAN", "program": "our DFT code", "energy_above_hull_meV_per_atom": 0, "magnetic_order": "none"}, "notes_on_the_results": {"notes": ["Charges from +2 to −4 were calculated, in a supercell of 64 atoms whose images lie 10.6 Å apart. There, at one mean-value k-point, away from Γ, VASP relaxed 33 defect structures with PBEsol, and then, with r²SCAN, the best at each charge that the defect held. A relaxation stops, often at its first step in the second functional, once it is predicted to gain under 4 meV more in the first or 8 meV in the second, and that gain is counted. One that runs out of steps may have up to 50 meV left. The size correction (after Kumagai and Oba) uses a static permittivity of 21.", "The band edges are HSE06's, by our DFT code, 2.4 eV apart. Aligned by the mean electrostatic potential, HSE06's valence-band top lies 0.51 eV below r²SCAN's, and its conduction-band bottom 0.18 eV above r²SCAN's, whose gap is 1.76 eV with the supercell's settings. Unless it is said below, a deep level stays put while those edges move, so its depth changes by that edge's shift.", "The defect's levels aren't settled, since at a charge of −2 a run didn't finish or didn't settle, and at a charge of −4 the whole cell rearranged. Started from the same rearrangement, the perfect supercell gains nothing that matters in PBEsol, so the rearrangement is the defect's own, and reaches too far for this cell.", "The study goes on without counting those runs of the defect, so none of the numbers below is settled. That leaves no calculated state at a charge of −4, though one there may be stable. It may lie far lower, so any formation energy below may be far too high, and any charge beyond those that were calculated is a guess. As the Fermi level rises through the gap, the defect's charge goes from +2 to +1, then 0, then −1, then −2. (+2/+1) lies 0.58 eV above the valence-band top and 1.86 eV below the conduction-band bottom. (+1/0) lies 1.02 eV above the valence-band top and 1.43 eV below the conduction-band bottom. (0/−1) lies 2.07 eV above the valence-band top and 0.37 eV below the conduction-band bottom. (−1/−2) lies 2.34 eV above the valence-band top and 0.11 eV below the conduction-band bottom.", "At a charge of 0, with two unpaired electrons and 75% of the atoms' spin on one Ni, it has 3 N at 1.99 Å, where Sr had 3 N at 2.57 Å and 3 F at 2.76 Å (of which 3 F are now 3.73 Å away), and lies 0.9 Å off the site. At a charge of −1, with one unpaired electron and 83% of the atoms' spin on one Ni, it has 2 N at 1.88 Å, where Sr had 3 N at 2.57 Å and 3 F at 2.76 Å (of which 1 N is now 3.20 Å away and 3 F are now 3.11 to 3.98 Å away), and lies 1.1 Å off the site. At a charge of +1, with three unpaired electrons and 60% of the atoms' spin on one Ni, it has 3 N at 1.85 to 1.94 Å, where Sr had 3 N at 2.57 Å and 3 F at 2.76 Å (of which 3 F are now 3.74 to 3.79 Å away), and lies 0.9 Å off the site. At a charge of +2, it has 3 N at 1.79 Å, where Sr had 3 N at 2.57 Å and 3 F at 2.76 Å (of which 3 F are now 3.75 Å away), and lies 0.9 Å off the site. At a charge of −2, with two unpaired electrons and 66% of the atoms' spin on one Ni, it has 2 N at 1.89 Å, where Sr had 3 N at 2.57 Å and 3 F at 2.76 Å (of which 1 N is now 3.19 Å away and 3 F are now 3.13 to 3.98 Å away), and lies 1.1 Å off the site.", "Formation energy, not settled: 1.82 eV with the Fermi level in mid-gap (0.21 eV at the valence-band top and 1.33 eV at the conduction-band bottom), under the conditions of growth that favour the defect most, with chemical potentials, counted from the elements at 0 K, of −0.23 eV for Ni and −0.43 eV for Sr, in equilibrium with solid SrF₂ from the Materials Project and solid Sr₂NiN₂.", "At a charge of +1 the defect can capture an electron from the conduction-band bottom, which frees 1.43 eV. Its luminescence isn't settled, since its levels aren't, so these numbers are only for information. The atoms then move, by 1.5 amu^½ Å in mass-weighted distance, and give 0.66 eV to phonons, so the emission peaks at 0.77 eV. Of that relaxation, 0.33 eV is the correction for the cell's size, mostly for the ions' polarisation beyond it. The motion and its forces are only those within the cell. By the forces that set off that motion, the phonons' mean energy is 55 meV, and so the Huang–Rhys factor is 12. That makes the band 0.45 eV wide at half its height in the cold, and 0.51 eV at 300 K. The two states' parabolas cross 0.22 eV up, which is the classical barrier to capture without light. Any error in HSE06's gap passes into these energies.", "At a charge of +2, −2 and −4 at least one starting structure didn't settle, or rearranged the whole cell, and is left out. Where Ni has a partly filled d or f shell, its levels are less sure, since r²SCAN misplaces such a shell. That near the conduction-band bottom, and at so high a charge, (−1/−2) may not lie in the gap at all, given the error of the correction for the cell's size.", "These further numbers aren't settled. A state at a charge of −4 isn't counted, since the whole cell rearranged. If it is counted, then by r²SCAN's own states, at +2, +1, 0, −1, −2, −3 and −4, the uncounted state at a charge of −4 misses being stable by 0.47 eV.", "Another form of this crystal is 2 meV per atom lower, so this one may be unstable to a distortion that this supercell can't hold."]}, "run_times": {"this_property": ["Our DFT code, r²SCAN single point (16 atoms, 3×3×3 k-mesh): 6 s on 4 vCPUs (AMD EPYC).", "Our DFT code, HSE06 single point with band energies (16 atoms, 3×3×3 k-mesh, bands at 2 k-points): 37 s on 16 vCPUs (AMD EPYC).", "Our DFT code, r²SCAN single point with band energies (16 atoms, 4×4×4 k-mesh, bands at 4 k-points): 9 s on 4 vCPUs (AMD EPYC).", "Our DFT code, r²SCAN DFPT Γ-point phonons, permittivity and Born charges with their ground state (16 atoms, 4×4×4 k-mesh, further k-points of its own for the field's response): 23 s on 16 vCPUs (AMD EPYC).", "pydefect, finite-size charge corrections, 39 runs: 2 to 3 s each on 4 vCPUs, summing to 90 s.", "Its runs, timed or not, include those on the perfect crystal, and any on an element, but not those behind its hull of competing phases."]}}